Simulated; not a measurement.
{"formula": "HgGe2I4", "space_group": "R-3m", "property": "Bader charges", "method": {"name": "r²SCAN+rVV10, with Bader's analysis of the density", "program": "our DFT code", "known_error": "In our tests on over 100 crystals, our DFT code's and VASP's mean charges of an element differed by 0.01 e in the median, and by about 0.3 e at most, in perchlorates, where our DFT code's match a calculation with all the electrons."}, "notes": ["A Bader charge is not an oxidation state: in a salt it's usually smaller, and in an alloy it also counts how the atoms share the space.", "Our own script averages the atoms' charges, and gives any maximum of the density on a bond between two like atoms of a non-metal or metalloid to those atoms.", "The values leave out spin–orbit coupling.", "The remaining notes are on the crystal's structure and ground state.", "The gap of a halide in r²SCAN+rVV10 is typically 25 to 35% too narrow, by our tests.", "With spin–orbit coupling a gap in r²SCAN+rVV10 is usually too narrow, so it needn't be nearer the real one than the gap without."], "structure": {"cell": {"a": 4.196, "c": 49.225}, "sites": [["Hg", "3a", 0, 0, 0], ["Ge", "6c", 0, 0, 0.4297], ["I", "6c", 0, 0, 0.1321], ["I", "6c", 0, 0, 0.2728]], "relaxed_in": "r²SCAN+rVV10", "starting_structure": "a calculated one from the Alexandria database"}, "values": {"mean_charges_e": {"Hg": -0.01, "Ge": 0.74, "I": -0.37}, "mean_basin_volumes_Å3": {"Hg": 43.0, "Ge": 19.1, "I": 42.2}}, "ground_state": {"method": "r²SCAN+rVV10", "program": "our DFT code", "energy_above_hull_meV_per_atom": 65, "magnetic_order": "none"}, "run_times": {"this_property": ["Our DFT code, r²SCAN+rVV10 single point with Bader charges (7 atoms, 196 k-points): 35 s on 4 vCPUs (Intel Xeon)."]}}